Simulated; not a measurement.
{"formula": "Ca2SiB2O7", "space_group": "P-42_1m", "property": "surface energy and band edges", "of": {"face": "(2 0 1)", "termination": "2 O, with O at 0.33 Å beneath it as cut"}, "method": {"name": "r²SCAN on a slab, with HSE06 for the band edges that are marked so", "program": "dft", "known_error": "In our tests on ten faces, ionisation energies were on average 0.4 eV off in HSE06 and 0.8 in r²SCAN, and up to 1.1 and 1.7 too low (MgO), and seven faces' affinities 0.3 and 0.4 eV off on average, and up to 0.9 and 1.2; the surface energy is untested."}, "notes": ["The band edges are the crystal's own, and leave out the face's states in the gap.", "The cut breaks 11.8 Ca–O (2.34 to 2.58 Å), 4.7 B–O (1.38 to 1.58 Å) and 2.4 Si–O (1.64 Å) bonds per nm², for the two new faces together.", "The slab is bare and stoichiometric. A learned potential (PET-OMat) chose its cut and starting positions, from which r²SCAN relaxed it, with its middle held. A reconstruction may have been missed.", "The remaining notes are on the crystal's structure and ground state.", "The gap in r²SCAN is typically 20 to 30% too narrow, by our tests."], "caution": "Some of these results are doubtful; see the notes after them.", "values": {"surface_energy_J_per_m2": 0.91, "ionisation_energy_eV": 6.92, "electron_affinity_eV": 0.31, "ionisation_energy_hse06_eV": 7.71, "electron_affinity_hse06_eV": -0.01, "gap_at_face_eV": 5.39, "filled_surface_states_above_valence_top_eV": 0.43, "empty_surface_states_below_conduction_bottom_eV": 0.79, "tensile_surface_stress_averaged_over_directions_N_per_m": 1.1, "outer_atoms_move_out_from_slab_middle_A": {"O": {"least": -0.37, "greatest": -0.09}}}, "structure": {"cell": {"a": 7.103, "c": 4.806}, "sites": [["Ca", "4e", 0.1604, 0.6604, 0.4895], ["Si", "2a", 0, 0, 0], ["B", "4e", 0.3671, 0.8671, 0.0381], ["O", "2c", 0, 0.5, 0.8413], ["O", "4e", 0.3559, 0.8559, 0.7513], ["O", "8f", 0.0788, 0.1763, 0.813]], "relaxed_in": "r²SCAN", "starting_structure": "a measured one from the Crystallography Open Database", "slab": {"atoms": 144, "thickness_A": 17.1, "surface_cell": {"a": 7.1, "b": 11.95, "gamma": 90.0}}}, "ground_state": {"method": "r²SCAN", "program": "dft", "energy_above_hull_meV_per_atom": 0, "magnetic_order": "none"}, "notes_on_the_results": {"notes": ["Relaxing moves O atoms by up to 1.2 Å, so the values are of a face that has rearranged, and may no longer end as it was cut.", "The lowest of the face's empty states lies only 1.10 eV under the vacuum level, and so may reach well outside the face.", "The face's states suggest that broken Si–O and B–O bonds are left dangling, and a face that rebonds can have a far lower energy and other band edges.", "The gap is wider than any in our tests, so the band edges may be off by more than in those."]}, "run_times": {"this_property": ["The learned potential PET-OMat, first guess at the structure, which DFT may not use (24 atoms): 12 s on 4 vCPUs (AMD EPYC).", "The learned potential PET-OMat, screening and relaxations of candidate slabs, 4 runs (at most 128 atoms): from 2.2 min (1 face) to 14 min (12 faces) on 16 vCPUs, summing to 22 min.", "r²SCAN relaxation in a fixed cell, 6 runs (cell with vacuum): from 28 s (48 atoms, 12 k-points, 7 steps) to 2.0 min (144 atoms, 6 k-points, 7 steps) on 16 vCPUs (AMD EPYC), summing to 6.3 min.", "r²SCAN single point, 6 runs: from 17 s (24 atoms, 63 k-points) to 81 s (96 atoms, 6 k-points, cell with vacuum) on 4 vCPUs, summing to 3.9 min.", "r²SCAN single point, 11 runs: from 19 s (48 atoms, 15 k-points, cell with vacuum) to 5.3 min (120 atoms, 49 k-points, cell with vacuum) on 16 vCPUs (AMD EPYC), summing to 17 min.", "r²SCAN single point with band energies, 3 runs (cell with vacuum): from 71 s (72 atoms, 15 k-points, bands at 22 k-points) to 3.6 min (144 atoms, 6 k-points, bands at 14 k-points) on 16 vCPUs (AMD EPYC), summing to 6.9 min.", "r²SCAN single point with band energies, 2 runs (24 atoms, bands at 1 k-point): 12 s (36 k-points) and 13 s (45 k-points) on 4 vCPUs (AMD EPYC).", "HSE06 single point with band energies (24 atoms, 36 k-points, bands at 1 k-point): 25 s on 16 vCPUs (AMD EPYC).", "HSE06 single point (96 atoms, 4 k-points, cell with vacuum): 34 min on 32 vCPUs (AMD EPYC).", "HSE06 single point (48 atoms, 6 k-points, cell with vacuum): 4.8 min on 16 vCPUs (AMD EPYC).", "Together these used 34 vCPU-hours.", "These runs were for 5 cuts of its faces together."]}}